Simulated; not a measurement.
{"title": "A matched pair for the selective deposition of Ru: Ru(tmm)(CO)₃, with aniline as the inhibitor, on W₂N(001) and on SiO₂", "precursor": "Ru(tmm)(CO)₃ [tricarbonyl(trimethylenemethane)ruthenium]", "inhibitor": "aniline", "series": ["Selective deposition: Ru(tmm)(CO)₃ [tricarbonyl(trimethylenemethane)ruthenium], after aniline, on two surfaces. The first is each member in turn, and the second is amorphous SiO₂ with 4.1 OH per nm²"], "method": "Plane-wave PAW DFT, on periodic slabs. Learned potentials quenched any glass and proposed the poses and paths, and r²SCAN+rVV10 refined the lowest, so it gives the structures, bond lengths and charges. The other functionals' energies are single points on those structures, with hybrids only where the slab has a gap. A lower pose or path may exist, and only a few sorts of first reaction were searched. On a layer those were up to three sorts at what is left of the surface, and one attack on the inhibitor.", "known_errors": "Such calculations failed our test of whether they predict a measured selectivity. A kinetic rule, which we fixed beforehand, turned their energies into a call of growth on one surface, on the other, or with no selectivity. It was right for 22 of 50 published cases (44%), where always saying “no selectivity” is right for 25. Of the 25 selective cases it got 6 and had 3 backwards, and it called 9 of the other 25 selective. Where all the functionals agreed it was right for 19 of 38. On 24 further cases it got 11, as does that same guess. This tests the slabs, the energies and that rule together, and says nothing of any one energy's accuracy. The simpler comparisons of rates that are given here weren't tested themselves, and neither they nor the methods' agreement should be read as a forecast of whether or where a film grows. Each surface is one small, ideal patch, which is taken to stay as it is. A rate is that of the most reactive site that was found, however scarce, so a face with few such sites can seem as reactive as one with many. Steps, grain boundaries, dirt, later reactions, the precursor's decomposition in the gas and the growth of nuclei are left out, so a ratio of first steps' rates isn't a film's selectivity. This method's transition states missed our check against measurements: r²SCAN+rVV10 put 18 of 19, mostly of small molecules on silicon and metals, lower against the gas than experiments do, and was off by 0.38 eV on average (76% of their mean size, or 3.7 decades in a rate at 250 °C), and rev-vdW-DF2 by 0.30 eV (59%). A second check judged r²SCAN+rVV10's mean errors by pass marks that we fixed beforehand. Its measurements are mostly of small molecules, and its desorptions mostly of weakly bound ones, near 200 K. The 55 free-energy barriers to desorption from metals were 22% off, mostly too high, which passes, but is no better than guessing one value for all (rev-vdW-DF2 was 30% off, mostly too low, and misses). Without Au and Ag r²SCAN+rVV10's error is 32%, which would miss. The 31 on bare oxides and graphite were 18% off, which passes (rev-vdW-DF2 was 29% off, and misses). The 20 prefactors of desorption were 1.5 decades off, mostly too high, which only just passes, but is no better than guessing one value for all. The 16 free-energy barriers to a first reaction on metals were 26% off, mostly too low, which misses (rev-vdW-DF2 was 26% off, mostly too low, and misses). The 14 free-energy barriers to a layer's decomposition on metals were 51% off, mostly too high, which misses, and is no better than guessing one value for all (rev-vdW-DF2 was 50% off, and misses). The worst was four times too high, in a perfect layer that left its fragments no free site, and 3 more layers gave no value. The 10 chances that a precursor reacts at a collision were 4.2 decades off, too high in 8, which misses, and is no better than guessing one value for all (rev-vdW-DF2 was 4.0 decades off, too high in 8, and misses). About half of those references are our estimates from the dose that saturates a face, whereas the calculation is for its best site. The 12 chances that H₂ or CH₄ reacts at a collision with a metal were 1.6 decades off, too high in 12, which passes (rev-vdW-DF2 was 1.0 decades off, too high in 10, and passes). The 43 full layers' densities were 27% off, which misses. On metals the outcome was right for 42 of 43 molecules that react on heating, and 18 of 27 that leave whole, which misses. Another 5 of its slowest cases hadn't ended. No rate was checked for a precursor of Mo, Ru or Hf, on a native oxide, or for any precursor on a layer. The W₂N(001) slab isn't in its lowest form. The values here count from the slab as it was prepared, unless they say otherwise. The SiO₂ slab isn't in its lowest form. The values here count from the slab as it was prepared, unless they say otherwise.", "definitions": "Energies are electronic ones, in eV, with no zero-point term. A binding energy, a top and a reaction energy count from the surface and the molecule apart, and are negative where they lie lower. A reaction's top is its highest saddle, or what stands in for one, and its products may lie higher still. Its barrier is that top above the whole molecule's bound state, as it's given. No barrier was searched between that state and the gas or a path's start, so the desorption barrier is taken as the binding's size. A reaction's values are those of the site where its path was followed, and its product may lie lower at another. A table of the fastest reaction's rates takes each method's own fastest at each temperature. But on a layer each reaction's way in from the gas was followed too, and gives the top where it's the harder step. A star marks what is bound to the surface, and ·H a molecule or ligand that has taken up a hydrogen.", "rates": {"about": "Rates are by transition-state theory, from each named method's energies on r²SCAN+rVV10's structures, with a value for each temperature. The spread is the range of the methods' logarithms. rev-vdW-DF2 and optB88-vdW are close kin, so their agreement shows little. Gases are ideal, with their translation, rigid rotation, symmetry number and spin. Calculated vibrations are r²SCAN+rVV10's harmonic ones, of the whole molecule and of the surface's light atoms that it engages. A small imaginary one counts as real, and any under 50 cm⁻¹ is raised to that. Estimated vibrations come from a rule of ours, which turns a gas's rigid motions into soft vibrations and is fitted to calculated ones, so their prefactors are only typical ones. On 919 calculated states, most of them outside that fit, it misses the free energy's thermal part by 12% on average (about 13-fold in a rate at 280 °C), and by far more with bulky ligands, so it's shifted to match a like calculated state where there is one. For a bulky precursor that is bonded or reacting on an insulator's layer, that shift instead comes from fits of ours to how tightly its structure is held, made on about 4,000 calculated states. With each face left out in turn, they miss those states' thermal part by 5% on average (about threefold in a rate at 250 °C). They're less sure in the most crowded states, and at a top that is no saddle. On a conductor's layer the same fits are used, and are less sure, since they were made on insulators. They're corrected there by half of their mean miss on the clean face, for that precursor or else for others. Every site is taken to cover 0.2 nm², to match the calculated one, to ignore its neighbours and to trap each molecule that strikes it while it's empty. Desorption follows from that by detailed balance. “At once” marks a constant over kT/h, about 10¹³ s⁻¹, where this theory fails and no spread is given. A reaction's rate is how fast an unreacted site is converted for good, if that were its only reaction. A product can fall back until its by-product leaves, or until a further step uses it up, which is assumed to take a second. Only the time that a site spends unreacted is counted, so a rate can exceed that step's. An H atom that splits off an arriving molecule on a metal is assumed not to return. The rate includes the wait for a molecule, so it can't exceed the collisions, and methods that all reach that limit may still differ on the barrier. Tunnelling, other conformers and a weakly bound molecule's free gliding are left out, so the spread isn't the whole error. These are single steps on an ideal face, and not rates of growth.", "celsius": [150, 250, 350], "pressures_Pa": {"precursor": 10, "inhibitor": 100}}, "surfaces": {"W₂N(001)": {"is": "bare tetragonal W₂N(001), of the β-Mo₂N type", "note": "This ordered crystal is a model of the cubic phase, whose N atoms are disordered.", "work_function_eV": {"r²SCAN+rVV10": 3.89}}, "SiO₂": {"is": "amorphous SiO₂ with 4.1 OH per nm²", "note": "This is one patch of 1.5 nm² of one glass, whose sites differ from each other and from other patches'. It has strained small rings, and hollows about 5 Å deep.", "its_form_here": "These are the values of another form of the surface, 0.02 eV below the prepared one in r²SCAN+rVV10, to which it relaxed once a molecule was taken off.", "slab's_band_edges_from_the_vacuum_eV": {"r²SCAN+rVV10": {"highest_filled": -7.92, "lowest_empty": -1.73}, "HSE06-D3(BJ)": {"highest_filled": -8.86, "lowest_empty": -1.55}}}}, "precursor_on_the_clean_surfaces": {"W₂N(001)": {"cell": "1.46 nm², 96 atoms before the gas, 3×3 k-points and 540 eV", "doubts": ["Some of these results are doubtful; see the notes after them."], "whole_molecule": {"held_by": "7 bonds between its C and the face's W, 3 bonds between its O and the face's W and 1 bond between its Ru and the face's N", "shortest_distances_Å": {"its C to the face's W": 2.13, "its O to the face's W": 2.09, "its Ru to the face's N": 2.44}, "its_most_stretched_bond": "Ru–C, by 73%", "bader_charge_of_the_bound_molecule_e": -2.9, "binding_energy_eV": {"r²SCAN+rVV10": -5.27, "rev-vdW-DF2": -4.31, "optB88-vdW": -4.17, "spread": "1.10 eV (21%)"}, "vibrations": "calculated", "desorption": {"log10_prefactor_per_second_at_250_C": 20.9, "log10_rate_constant_per_second": {"r²SCAN+rVV10": [-43.2, -30.9, -22.6], "rev-vdW-DF2": [-31.8, -21.7, -14.9], "optB88-vdW": [-30.1, -20.4, -13.8], "spread": [13.1, 10.5, 8.8]}}}, "fastest_reaction_by_r²SCAN+rVV10_at_250_C": {"equation": "Ru(tmm)(CO)₃ → C₇H₅O₃Ru* + H*, by C–H scission, on the face's metal atoms", "doubts": ["Some of these results are doubtful; see the notes after them."], "sort": "scission of one of its C–H bonds on the face's metal atoms", "lengths_at_its_top_Å": {"C–H, parting": 1.69}, "bader_charge_of_the_gas's_atoms_at_its_end_e": -3.56, "barrier_eV": {"r²SCAN+rVV10": 0.59, "rev-vdW-DF2": 0.58, "optB88-vdW": 0.61, "spread": "0.03 eV (5%)"}, "top_eV": {"r²SCAN+rVV10": -4.68, "rev-vdW-DF2": -3.73, "optB88-vdW": -3.56, "spread": "1.12 eV (24%)"}, "reaction_energy_eV": {"r²SCAN+rVV10": -5.61, "rev-vdW-DF2": -4.51, "optB88-vdW": -4.35, "spread": "1.26 eV (22%)"}, "vibrations": "calculated", "log10_prefactor_per_second_at_250_C": 13.0, "notes_on_the_results": {"doubts": ["Its reaction energy is that of a lower form of the product, to which no way was calculated."]}}, "log10_rate_of_the_fastest_reaction_per_site_per_second": {"r²SCAN+rVV10": [4.2, 4.2, 4.1], "rev-vdW-DF2": [4.2, 4.2, 4.1], "optB88-vdW": [4.2, 4.2, 4.1], "spread": [0.0, 0.0, 0.0]}, "other_reactions": [{"equation": "Ru(tmm)(CO)₃ → Ru(tmm)(CO)₂* + CO*", "doubts": ["Some of these results are doubtful; see the notes after them."], "r²SCAN+rVV10": {"reaction_energy_eV": -5.57}, "notes_on_the_results": {"doubts": ["At 250 °C its product mostly falls back.", "Its top has no imaginary vibration among the atoms that were moved, so it's very flat, or needs more of the face to move.", "Its saddle is very loose, or another motion's."]}}], "notes_on_the_results": {"doubts": ["The bound molecule has a bond far longer than in the gas (Ru–C, by 73%), so it's only loosely called whole. Its binding, and the barriers that count from it, are those of a molecule that has already opened or partly come apart."]}}, "SiO₂": {"cell": "1.45 nm², 101 atoms before the gas, 1×1 k-points and 540 eV", "whole_molecule": {"held_by": "1 hydrogen bond between its O and the face's H", "shortest_distances_Å": {"its O to the face's H": 2.04}, "bader_charge_of_the_bound_molecule_e": 0.04, "binding_energy_eV": {"r²SCAN+rVV10": -0.86, "rev-vdW-DF2": -0.73, "optB88-vdW": -1.06, "HSE06-D3(BJ)": -0.93, "ωB97M-V": -0.89, "spread": "0.33 eV (38%)"}, "vibrations": "calculated", "desorption": {"log10_prefactor_per_second_at_250_C": 17.6, "log10_rate_constant_per_second": {"r²SCAN+rVV10": [8.8, 10.5, 11.6], "rev-vdW-DF2": [10.3, 11.7, 12.7], "optB88-vdW": [6.3, 8.5, 9.9], "HSE06-D3(BJ)": [7.9, 9.8, 11.0], "ωB97M-V": [8.4, 10.2, 11.4], "spread": [4.0, 3.2, 2.8]}}}, "fastest_reaction_by_r²SCAN+rVV10_at_250_C": {"equation": "O–H* + Ru(tmm)(CO)₃ → O–Ru(CO)₃(tmm·H)*", "doubts": ["Some of these results are doubtful; see the notes after them."], "sort": "addition of the face's O–H to its tmm ligand and its Ru", "lengths_at_its_top_Å": {"O–H, parting": 1.51, "H–C, forming": 1.3, "Ru–O, forming": 3.41}, "bader_charge_of_the_gas's_atoms_at_its_end_e": 0.73, "barrier_eV": {"r²SCAN+rVV10": 1.03, "rev-vdW-DF2": 0.96, "optB88-vdW": 0.96, "HSE06-D3(BJ)": 1.05, "ωB97M-V": 1.02, "spread": "0.09 eV (9%)"}, "top_eV": {"r²SCAN+rVV10": 0.17, "rev-vdW-DF2": 0.24, "optB88-vdW": -0.1, "HSE06-D3(BJ)": 0.12, "ωB97M-V": 0.13, "spread": "0.34 eV (200%)"}, "reaction_energy_eV": {"r²SCAN+rVV10": -1.23, "rev-vdW-DF2": -1.05, "optB88-vdW": -1.39, "HSE06-D3(BJ)": -1.19, "ωB97M-V": -1.33, "spread": "0.34 eV (28%)"}, "vibrations": "calculated", "log10_prefactor_per_second_at_250_C": 12.0, "notes_on_the_results": {"doubts": ["By r²SCAN+rVV10 at 250 °C its product mostly falls back, so its rate rests on the assumed further step, and would be higher if that is quicker.", "Its reaction energy is that of a lower form of the product, to which no way was calculated."]}}, "log10_rate_of_the_fastest_reaction_per_site_per_second": {"r²SCAN+rVV10": [-3.4, -3.8, -5.5], "rev-vdW-DF2": [-4.3, -5.5, -6.9], "optB88-vdW": [-0.3, -2.2, -4.2], "HSE06-D3(BJ)": [-2.8, -4.1, -5.8], "ωB97M-V": [-3.0, -3.0, -4.6], "spread": [4.0, 3.3, 2.7]}, "other_reactions": [{"equation": "Ru(tmm)(CO)₃ → Ru(tmm)(CO)₂* + CO", "doubts": ["Some of these results are doubtful; see the notes after them."], "r²SCAN+rVV10": {"reaction_energy_with_the_by_product_in_the_gas_eV": 0.93}, "notes_on_the_results": {"doubts": ["Its saddle is very loose, or another motion's."]}}]}}, "inhibitor_on_the_clean_surfaces": {"W₂N(001)": {"cell": "1.46 nm², 96 atoms before the gas, 3×3 k-points and 510 eV", "whole_molecule": {"held_by": "5 bonds between its C and the face's W", "shortest_distances_Å": {"its C to the face's W": 2.22}, "its_most_stretched_bond": "C–C, by 9%", "bader_charge_of_the_bound_molecule_e": -0.98, "binding_energy_eV": {"r²SCAN+rVV10": -3.53, "rev-vdW-DF2": -3.05, "optB88-vdW": -2.98, "spread": "0.55 eV (16%)"}, "vibrations": "calculated", "desorption": {"log10_prefactor_per_second_at_250_C": 19.1, "log10_rate_constant_per_second": {"r²SCAN+rVV10": [-22.9, -14.8, -9.4], "rev-vdW-DF2": [-17.2, -10.3, -5.6], "optB88-vdW": [-16.3, -9.5, -5.0], "spread": [6.6, 5.3, 4.4]}}}, "fastest_reaction_by_r²SCAN+rVV10_at_250_C": {"equation": "aniline → C₆H₆N* + H*, by C–H scission, on the face's metal atoms", "doubts": ["Some of these results are doubtful; see the notes after them."], "sort": "scission of one of its C–H bonds on the face's metal atoms", "lengths_at_its_top_Å": {"C–H, parting": 1.54}, "bader_charge_of_the_gas's_atoms_at_its_end_e": -1.52, "barrier_eV": {"r²SCAN+rVV10": 0.58, "rev-vdW-DF2": 0.57, "optB88-vdW": 0.65, "spread": "0.08 eV (14%)"}, "reaction_energy_eV": {"r²SCAN+rVV10": -3.86, "rev-vdW-DF2": -3.28, "optB88-vdW": -3.18, "spread": "0.68 eV (18%)"}, "vibrations": "calculated", "log10_prefactor_per_second_at_250_C": 12.4, "notes_on_the_results": {"doubts": ["By r²SCAN+rVV10 at 250 °C its H could return within a second, so its rate holds only if that H is carried off.", "Its reaction energy is that of a lower form of the product, to which no way was calculated."]}}, "log10_rate_of_the_fastest_reaction_per_site_per_second": {"r²SCAN+rVV10": [5.4, 5.4, 5.3], "rev-vdW-DF2": [5.4, 5.4, 5.3], "optB88-vdW": [5.2, 5.4, 5.3], "spread": [0.2, 0.0, 0.0]}, "other_reactions": [{"equation": "aniline → NHPh* + H*, by N–H scission, on the face's metal atoms", "r²SCAN+rVV10": {"reaction_energy_eV": -4.02}}]}, "SiO₂": {"cell": "1.45 nm², 101 atoms before the gas, 1×1 k-points and 540 eV", "whole_molecule": {"held_by": "1 hydrogen bond between its N and the face's H", "shortest_distances_Å": {"its N to the face's H": 1.73}, "bader_charge_of_the_bound_molecule_e": 0.11, "binding_energy_eV": {"r²SCAN+rVV10": -1.13, "rev-vdW-DF2": -1.03, "optB88-vdW": -1.3, "HSE06-D3(BJ)": -1.16, "ωB97M-V": -1.17, "spread": "0.27 eV (24%)"}, "vibrations": "calculated", "desorption": {"log10_prefactor_per_second_at_250_C": 17.4, "log10_rate_constant_per_second": {"r²SCAN+rVV10": [5.1, 7.5, 9.0], "rev-vdW-DF2": [6.3, 8.5, 9.9], "optB88-vdW": [3.1, 5.8, 7.7], "HSE06-D3(BJ)": [4.7, 7.2, 8.8], "ωB97M-V": [4.7, 7.1, 8.7], "spread": [3.2, 2.7, 2.2]}}}, "fastest_reaction_by_r²SCAN+rVV10_at_250_C": {"equation": "OH* + aniline → NHPh* + H₂O", "doubts": ["Some of these results are doubtful; see the notes after them."], "sort": "condensation of its N–H with the face's O–H group", "lengths_at_its_top_Å": {"N–H, parting": 1.34, "O–H, parting": 1.34, "Si–N, forming": 1.85, "H–O, forming": 1.18}, "barrier_eV": {"r²SCAN+rVV10": 1.66, "rev-vdW-DF2": 1.54, "optB88-vdW": 1.68, "HSE06-D3(BJ)": 1.67, "ωB97M-V": 1.8, "spread": "0.26 eV (16%)"}, "desorption_barrier_of_the_by_product_eV": {"r²SCAN+rVV10": 0.5, "rev-vdW-DF2": 0.38, "optB88-vdW": 0.46, "HSE06-D3(BJ)": 0.39, "ωB97M-V": 0.47, "spread": "0.12 eV (24%)"}, "vibrations": "calculated", "log10_prefactor_per_second_at_250_C": 11.8, "notes_on_the_results": {"doubts": ["An approximate top stands in for its transition state, so its rate is rough.", "Its top is a saddle that a separate search of ours found, and wasn't converged again here."]}}, "log10_rate_of_the_fastest_reaction_per_site_per_second": {"r²SCAN+rVV10": [-6.4, -4.9, -4.1], "rev-vdW-DF2": [-5.8, -4.7, -4.0], "optB88-vdW": [-6.5, -3.6, -3.0], "HSE06-D3(BJ)": [-6.5, -4.7, -4.0], "ωB97M-V": [-8.1, -5.9, -5.0], "spread": [2.3, 2.3, 2.0]}, "other_reactions": [{"equation": "aniline → NHPh* + H*, by N–H scission, opening one of the face's Si–O bonds", "r²SCAN+rVV10": {"reaction_energy_eV": -0.46}, "notes_on_the_results": {"doubts": ["At 250 °C its product mostly falls back."]}}]}}, "inhibitor_layers": {"W₂N(001)": {"form": "a layer of C₆H₆N from aniline, held by N–W and C–W bonds (aniline → C₆H₆N* + ½ H₂)", "molecules_in_the_cell": 4, "molecules_per_nm2": 2.7, "height_Å": 3.0, "bonds_to_the_face": {"N–W": {"for_each_molecule": 1.2, "mean_Å": 2.16}, "C–W": {"for_each_molecule": 5.5, "mean_Å": 2.38}}, "share_of_the_face_hidden_from_above": 0.94, "widest_opening_from_above_Å": 1.5, "widest_opening_with_one_missing_Å": 4.9}, "SiO₂": {"form": "a layer of C₆H₆N from aniline, held by N–Si bonds, in place of some of the face's OH (aniline + OH* → C₆H₆N* + H₂O)", "molecules_in_the_cell": 5, "molecules_per_nm2": 3.4, "height_Å": 3.9, "bonds_to_the_face": {"N–Si": {"mean_Å": 1.7}}, "hydrogen_bonds": {"the face's O–H to its N": {"for_each_molecule": 0.2, "mean_Å": 1.78}, "its N–H to the face's O": {"for_each_molecule": 0.2, "mean_Å": 2.17}}, "share_of_the_face_hidden_from_above": 0.81, "widest_opening_from_above_Å": 3.2, "widest_opening_with_one_missing_Å": 4.3, "notes_on_the_results": {"doubts": ["By r²SCAN+rVV10 this form wouldn't be taken up in 100 s at 100 Pa and then stay for a second, between 100 and 300 °C, so the layer may not form.", "At 200 °C, with the inhibitor at 100 Pa and what it gives off at 0.1 Pa, this layer's free energy is about 0.4 eV a cell above that of a layer of 1 molecule, by r²SCAN+rVV10 and a lone molecule's thermal terms. So it would fill only with more of the inhibitor, or less of that gas."]}}}, "precursor_on_a_full_layer": {"W₂N(001)": {"cell": "1.46 nm², with 148 atoms in the slab and its layer, 2×2 k-points and a cutoff of 540 eV", "whole_molecule": {"held_by": "no bond or hydrogen bond, going by distances", "shortest_distances_Å": {"its O to an inhibitor's H": 2.55}, "height_of_its_Ru_above_the_undisturbed_layer's_highest_heavy_atom_Å": 2.7, "bader_charge_of_the_bound_molecule_e": -0.02, "binding_energy_eV": {"r²SCAN+rVV10": -0.55, "rev-vdW-DF2": -0.44, "optB88-vdW": -0.62, "spread": "0.18 eV (33%)"}, "vibrations": "estimated", "desorption": {"log10_rate_constant_per_second": {"r²SCAN+rVV10": [12.3, "at once", "at once"], "rev-vdW-DF2": ["at once", "at once", "at once"], "optB88-vdW": [11.5, 12.6, "at once"]}}}, "fastest_reaction_by_r²SCAN+rVV10_at_250_C": {"equation": "Ru(tmm)(CO)₃ → C₇H₅O₃Ru* + H*, by C–H scission, on the face's metal atoms", "doubts": ["Some of these results are doubtful; see the notes after them."], "sort": "scission of one of its C–H bonds on the face's metal atoms", "lengths_at_its_top_Å": {"C–H, parting": 1.68}, "barrier_eV": {"r²SCAN+rVV10": 1.88, "rev-vdW-DF2": 1.98, "optB88-vdW": 1.95, "spread": "0.10 eV (5%)"}, "top_eV": {"r²SCAN+rVV10": 1.33, "rev-vdW-DF2": 1.54, "optB88-vdW": 1.32, "spread": "0.22 eV (17%)"}, "reaction_energy_eV": {"r²SCAN+rVV10": 1.13, "rev-vdW-DF2": 1.35, "optB88-vdW": 1.11, "spread": "0.24 eV (21%)"}, "vibrations": "estimated", "log10_prefactor_per_second_at_250_C": 10.9, "notes_on_the_results": {"doubts": ["By r²SCAN+rVV10 at 250 °C its H could return within a second, so its rate holds only if that H is carried off.", "Its saddle wasn't followed down to the reactants and the products.", "Other bonds changed too, or an inhibitor was pushed up, and the energies include that."]}}, "log10_rate_of_the_fastest_reaction_per_site_per_second": {"r²SCAN+rVV10": [-16.8, -14.1, -12.3], "rev-vdW-DF2": [-18.8, -15.7, -13.5], "optB88-vdW": [-15.5, -12.9, -11.2], "spread": [3.3, 2.8, 2.3]}}, "SiO₂": "It wasn't calculated, since this layer isn't shown to stay at any of these temperatures, by any of the methods."}, "precursor_on_a_layer_with_one_molecule_missing": {"W₂N(001)": {"cell": "1.46 nm², with 135 atoms in the slab and its layer, 2×2 k-points and a cutoff of 540 eV", "not_searched": ["No further reaction was searched, since in the learned potential the precursor reacts freely with the face itself."], "whole_molecule": {"held_by": "bonding of its C to the face's W", "shortest_distances_Å": {"its C to the face's W": 2.29}, "height_of_its_Ru_above_the_undisturbed_layer's_highest_heavy_atom_Å": 1.3, "bader_charge_of_the_bound_molecule_e": -0.97, "binding_energy_eV": {"r²SCAN+rVV10": -2.11, "rev-vdW-DF2": -1.71, "optB88-vdW": -1.79, "spread": "0.40 eV (19%)"}, "vibrations": "estimated", "desorption": {"log10_prefactor_per_second_at_250_C": 19.0, "log10_rate_constant_per_second": {"r²SCAN+rVV10": [-6.2, -1.3, 1.9], "rev-vdW-DF2": [-1.4, 2.5, 5.2], "optB88-vdW": [-2.4, 1.7, 4.5], "spread": [4.8, 3.8, 3.3]}}}, "fastest_reaction_by_r²SCAN+rVV10_at_250_C": {"equation": "Ru(tmm)(CO)₃ → C₇H₅O₃Ru* + H*, by C–H scission, with the H going to an inhibitor's N", "doubts": ["Some of these results are doubtful; see the notes after them."], "sort": "scission of one of its C–H bonds at an inhibitor's N", "lengths_at_its_top_Å": {"C–H, parting": 1.78}, "barrier_eV": {"r²SCAN+rVV10": 1.01, "rev-vdW-DF2": 0.96, "optB88-vdW": 0.96, "spread": "0.05 eV (5%)"}, "top_eV": {"r²SCAN+rVV10": -1.1, "rev-vdW-DF2": -0.75, "optB88-vdW": -0.83, "spread": "0.35 eV (32%)"}, "reaction_energy_eV": {"r²SCAN+rVV10": -1.64, "rev-vdW-DF2": -1.26, "optB88-vdW": -1.3, "spread": "0.38 eV (23%)"}, "vibrations": "estimated", "log10_prefactor_per_second_at_250_C": 12.6, "notes_on_the_results": {"doubts": ["By r²SCAN+rVV10 at 250 °C its product mostly falls back, so its rate rests on the assumed further step, and would be higher if that is quicker.", "Its saddle wasn't followed down to the reactants and the products."]}}, "log10_rate_of_the_fastest_reaction_per_site_per_second": {"r²SCAN+rVV10": [-6.3, -5.2, -4.5], "rev-vdW-DF2": [-6.0, -5.0, -5.4], "optB88-vdW": [-6.6, -5.4, -5.2], "spread": [0.6, 0.4, 0.9]}}, "SiO₂": "It wasn't calculated, since this layer isn't shown to stay at any of these temperatures, by any of the methods."}, "comparison": {"about": "These are calculated steps on ideal slabs, and no forecast of whether or where a film grows, even where the methods agree. A rule that we built on such steps called 22 of 50 published cases of selective deposition rightly (44%), where always saying “no selectivity” gets 25. What follows comes from the same states as the rates above. The precursor's uptake is how often an empty site gains it for at least a second. Where the bound molecule stays that long, every collision is assumed to count, less any that a calculated saddle before that state turns back. Otherwise it's the collisions times the chance of its likeliest reaction that leaves its central atom there. It has a range where a product can fall back or carry that atom off, or where the whole molecule, if it ignored its neighbours, would fill most sites but leaves within a second, as the further step that uses that state up takes a second or no time. Where r²SCAN+rVV10 has a by-product leave within that second, its calculated exit is the further step, and gives no range. By our own criterion the inhibitor stays where a lone molecule takes the layer's form within 100 s at 100 Pa, and then can't return to the gas within a second. A form that loses an H to a metal, or an acidic one to a bare metallic nitride's N or a metal's adsorbed O (whose hop to the metal is assumed), stays instead unless it's over 0.2 eV uphill in free energy, with that H adsorbed or gone as H₂ at 0.1 Pa, and always where we lack the H's energy. The layer is then taken to be complete, unless heat removes one of its molecules, or takes one over the top of a scission on a metal (other than a β hydrogen's), within a second, which may only thin it, and the precursor then has no rate. Nor has it where a form that wouldn't last crosses such a top, or loses one of two fragments other than H, sooner than it returns to the gas. Otherwise, where no form stays the surface is taken to be clean, though a few molecules may still break there, and where only another form does, whose layer wasn't calculated, the precursor has no rate. A layer is full by our own cut-off on what a further molecule gains, and a missing molecule's site is as it was before the inhibitor came. Further bonds, cross-links and reactions of a molecule's leftover ligands are left out, and only a few sorts of loss were searched. A form that has given off a by-product is assumed not to return, though on a hydroxylated oxide it might, by taking a neighbouring OH's proton.", "the_inhibitor's_fate": {"W₂N(001)": {"note": "These leave out its decomposition, which has no calculated rate.", "r²SCAN+rVV10": ["stays unless it decomposes", "stays unless it decomposes", "stays unless it decomposes"], "rev-vdW-DF2": ["stays unless it decomposes", "stays unless it decomposes", "stays unless it decomposes"], "optB88-vdW": ["stays unless it decomposes", "stays unless it decomposes", "stays unless it decomposes"]}, "SiO₂": {"r²SCAN+rVV10": ["reacts too slowly to stay", "reacts too slowly to stay", "reacts too slowly to stay"], "rev-vdW-DF2": ["reacts too slowly to stay", "reacts too slowly to stay", "reacts too slowly to stay"], "optB88-vdW": ["reacts too slowly to stay", "reacts too slowly to stay", "reacts too slowly to stay"], "HSE06-D3(BJ)": ["reacts too slowly to stay", "reacts too slowly to stay", "reacts too slowly to stay"], "ωB97M-V": ["reacts too slowly to stay", "reacts too slowly to stay", "reacts too slowly to stay"]}}, "log10_of_the_precursor's_uptake_on_W₂N(001)_over_that_on_SiO₂": {"without the inhibitor": {"r²SCAN+rVV10": [7.6, 8.0, "7.0 to 9.6"], "rev-vdW-DF2": [8.5, "7.9 to 9.6", "7.5 to 11.0"], "optB88-vdW": [4.5, "4.7 to 6.4", "4.8 to 8.3"], "spread": [4.0, 3.3, 2.7]}}, "at_250_C": {"the inhibitor": "By r²SCAN+rVV10, on W₂N(001) the inhibitor stays unless it decomposes, and on SiO₂ it reacts too slowly to stay. On W₂N(001) the layer's form comes from scission of its N–H bond on the face's metal atoms, but a lone molecule mostly reacts by scission of one of its C–H bonds on the face's metal atoms, from which no way to that form was calculated. On W₂N(001) no rate is given for the layer's loss by heat or H₂. On SiO₂ the inhibitor would react in about 10^4.9 s, so a longer dose or a slightly lower barrier would leave some of it. On SiO₂ the inhibitor's own barrier is rough, as its top is no saddle.", "without the inhibitor": "By r²SCAN+rVV10, on W₂N(001) the precursor binds by 5.3 eV and stays, and is assumed to be taken up at every collision, which is an upper limit, as any barrier on its way in is left out. On W₂N(001) its bound state already has a bond far longer than in the gas, and so is partly reacted. On SiO₂ the precursor is taken up by reacting (O–H* + Ru(tmm)(CO)₃ → O–Ru(CO)₃(tmm·H)*), at about 10^-4 s⁻¹. Its calculated uptake is at least tenfold faster on W₂N(001) by all 3 methods."}}, "run_times": {"about": "Measured hours of all the calculations that this pair draws on, most of which other records share. A card is a GPU.", "programs": ["dft", "dft", "PET-MAD-S 1.6.0", "dft-python", "simple-dftd3 1.7"], "r²SCAN+rVV10": {"core_hours": 3080.53}, "rev-vdW-DF2": {"core_hours": 162.43}, "optB88-vdW": {"core_hours": 148.13}, "HSE06-D3(BJ)": {"core_hours": 3.92, "card_hours": 0.13}, "ωB97M-V": {"core_hours": 11.46, "card_hours": 0.27}, "searches, and other runs": {"core_hours": 584.47, "card_hours": 0.25}}}